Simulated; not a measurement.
{"material": "amorphous SiO₂/largely crystalline HfO₂ with an oxide layer of 75% Sn and 25% Ti", "family": "dipole layers between amorphous silica and largely crystalline hafnia", "design": {"dopant": "Ti", "codopant": "Sn", "share": 75}, "added_cations_1e14_per_cm2": {"Sn": 5.44, "Ti": 1.81}, "method": "Learned potentials made this structure. NEP89 quenched the two films, and PET-MAD relaxed them, and then, with every mass set to 25 u, melted the middle of the stack at 5000 K, held it at 3200 K for 4.5 ps, cooled it to 1400 K in 9 ps and then to 100 K, and relaxed it. r²SCAN at 500 eV (PAW, Γ point, dipole correction) then relaxed it for up to 12 steps, towards 0.12 eV/Å. Atoms tagged 0 stayed where the potentials put them, and those tagged 2 moved as one body. The undoped stacks' and crystalline oxides' values were calculated beforehand in the DFT code, with the same PAW files. A threshold shift is the vacuum step of a blank, which is the same stack with a layer of HfO₂, less this stack's.", "check_against_measurements": "This method missed its check: for six elements, differences between mean shifts were 0.32 V off, where 0.25 was allowed and predicting no change gives 0.44. That supports a large change's direction, and not its size. The other quantities are unchecked. No measured shift was compared for Sn. Measured with Ti alone, in other stacks: about +0.25 V for 1 nm of its oxide (Maeng et al., Applied Physics Letters 96, 082905, 2010).", "limits": "There is no silicon channel, gate metal or fixed charge, and the layer was put at the interface by hand. The potentials have no explicit long-range electrostatics. PET-MAD's energies favour large dipoles more than r²SCAN's do, so it probably exaggerates differences between layers. The slab's free faces can set its gap. The melt's height is fixed by an assumed volume for each oxide, which the added thickness mostly repeats.", "note": "This is one small glass. Its step scatters from glass to glass by 0.6 to 1.2 V, depending on the layer, so only the mean of many is a prediction. A state's shares are as the DFT code divides it among the atoms, and another division would give other shares.", "zero_of_the_shifts": "The blank only adds HfO₂ to HfO₂, which should shift nothing, yet its vacuum step lies 0.26 ± 0.05 V from that of the stack with no layer, for an unknown cause. So the zero of these shifts is unsure by about that much, and those from the blank were mostly more negative than the measured ones. This layer's mean shift is negative from the blank and positive from the stack with no layer, so the calculation doesn't show which way it moves a threshold.", "threshold_shift_of_all_cells_V": {"mean": -0.177, "standard_error": 0.064, "cells": 120, "mean_from_the_stack_with_no_layer": 0.059}, "r2SCAN": {"vacuum_step_hafnia_less_silica_eV": -0.683, "slab_gap_eV": 3.022, "highest_filled_state_shares": {"O": 0.95, "Si": 0.0, "Hf": 0.04, "Sn": 0.0, "Ti": 0.0}, "lowest_empty_state_shares": {"O": 0.57, "Si": 0.04, "Hf": 0.03, "Sn": 0.29, "Ti": 0.07}, "threshold_shift_V": -0.994, "largest_force_left_eV_per_angstrom": 0.104, "dopants": {"Sn": {"effective_coordination_number": 5.22, "oxygen_bond_angstrom": 2.038, "share_of_its_oxygens_on_Si": 0.5, "share_of_its_oxygens_on_Hf": 0.33}, "Ti": {"effective_coordination_number": 4.21, "oxygen_bond_angstrom": 1.866, "share_of_its_oxygens_on_Si": 0.0, "share_of_its_oxygens_on_Hf": 0.75}}, "Si_O_Si_bridges": 43, "oxygens_on_one_Si": 11, "O_O_bonds": 0}, "structure_from_the_learned_potentials": {"cell_angstrom": [10.5, 10.5, 29.0], "elements": "O O O O Si O O Si Si Si O O Si O O O O Si Si O O O O O Si Si O Si O O O O O Si Si Si O Si Si Si Si O O O O O O Si O O O O O O O O O O Si Si Si O O Si O O Si O O O Si O O O Hf O O Hf O O O Hf O O Hf O Hf Hf O O O O Hf Hf Hf O O O Hf Hf O O O O O O O Hf Hf Hf Hf O O Hf Hf O O O O Hf O O Hf Hf O Hf O Hf O O O Hf O O O O O O Hf O O O O O O Sn O Sn O O O O O Sn O O O Sn O Sn O O Sn O Ti Ti O O", "tags": "010010111110011101101110100110101000000001110010011010100001000001101110212112121222212221121112211222222211111112221111121121121212121222221211111111111111111111111111", "positions_angstrom": [[6.782, 2.084, 7.385], [8.912, 8.866, 10.454], [2.41, 1.189, 8.182], [6.141, 0.869, 5.145], [1.775, 4.721, 11.905], [6.708, 7.78, 6.414], [3.617, 10.064, 13.546], [0.75, 0.511, 12.145], [10.366, 4.999, 9.666], [7.312, 6.631, 12.297], [7.796, 2.739, 11.881], [4.824, 8.987, 5.266], [7.979, 6.825, 6.832], [3.72, 1.926, 14.702], [4.562, 6.077, 9.9], [1.313, 4.996, 10.392], [10.348, 5.186, 8.067], [2.515, 0.395, 9.602], [8.548, 7.417, 9.783], [9.706, 1.882, 7.788], [1.372, 0.739, 10.702], [8.917, 7.412, 12.579], [9.664, 6.336, 10.198], [5.014, 4.557, 7.582], [2.892, 0.572, 14.562], [10.426, 5.354, 6.452], [1.465, 5.712, 6.0], [9.106, 2.384, 11.082], [2.236, 9.35, 9.166], [2.702, 5.34, 8.278], [9.649, 3.649, 10.23], [10.083, 3.88, 5.895], [2.019, 3.168, 12.256], [9.359, 0.531, 8.622], [7.016, 2.098, 5.772], [4.957, 0.007, 5.874], [5.346, 5.989, 5.324], [6.513, 0.741, 8.242], [1.21, 9.049, 7.906], [5.143, 7.518, 5.933], [9.977, 2.309, 6.241], [7.25, 6.912, 10.653], [8.251, 9.9, 13.019], [10.158, 1.786, 12.283], [9.336, 6.486, 5.956], [7.905, 10.429, 8.261], [3.831, 0.857, 10.366], [2.366, 6.455, 7.151], [0.948, 1.643, 5.906], [5.127, 2.618, 11.91], [6.114, 1.417, 9.666], [7.331, 5.355, 7.021], [0.185, 9.515, 12.27], [8.602, 1.874, 5.432], [4.16, 3.45, 9.668], [1.222, 7.476, 7.696], [6.362, 3.542, 5.372], [3.753, 7.246, 6.797], [2.174, 0.802, 6.586], [4.405, 6.27, 11.494], [5.979, 4.816, 6.302], [10.334, 9.829, 8.181], [5.356, 10.391, 7.471], [4.13, 4.898, 8.899], [1.809, 9.721, 6.558], [1.492, 0.881, 13.588], [4.837, 2.139, 10.411], [3.577, 0.885, 5.766], [9.177, 1.067, 10.144], [6.547, 7.768, 13.254], [9.172, 8.949, 12.067], [8.545, 7.534, 8.152], [7.776, 5.634, 22.028], [9.27, 1.424, 19.986], [2.524, 6.753, 22.325], [2.431, 0.029, 16.018], [0.902, 4.119, 18.13], [9.526, 1.501, 22.326], [5.882, 8.632, 18.1], [7.773, 8.16, 21.836], [8.469, 3.223, 17.726], [4.274, 4.169, 23.425], [4.266, 2.913, 21.842], [6.024, 8.126, 23.788], [2.523, 1.504, 22.326], [5.348, 3.575, 17.453], [6.026, 6.752, 22.32], [4.273, 9.418, 23.423], [2.526, 5.319, 23.855], [0.575, 6.78, 15.286], [5.842, 9.052, 15.314], [0.771, 8.159, 21.839], [7.759, 7.833, 19.654], [2.148, 0.807, 17.853], [4.305, 2.721, 19.167], [6.027, 5.317, 23.848], [0.772, 2.91, 21.844], [3.594, 7.734, 15.3], [6.078, 0.096, 18.691], [6.025, 1.502, 22.325], [9.525, 2.874, 23.796], [2.522, 8.126, 23.794], [6.024, 0.066, 23.851], [2.525, 0.068, 23.852], [4.274, 0.387, 22.032], [7.774, 2.91, 21.84], [3.402, 4.555, 19.594], [4.005, 3.492, 15.891], [8.199, 3.207, 19.804], [1.262, 3.919, 19.968], [4.138, 6.386, 19.544], [0.964, 7.186, 17.757], [3.636, 7.114, 17.776], [0.774, 9.415, 23.423], [7.775, 9.414, 23.421], [9.525, 0.064, 23.853], [6.805, 4.565, 19.269], [1.323, 9.915, 19.058], [5.977, 6.914, 20.209], [9.168, 0.268, 18.311], [9.566, 7.07, 20.283], [7.775, 0.385, 22.034], [9.565, 7.387, 16.866], [7.149, 4.825, 17.371], [9.523, 8.123, 23.791], [0.75, 8.111, 19.598], [2.38, 6.949, 20.225], [7.776, 4.168, 23.421], [6.035, 1.787, 19.996], [9.523, 5.317, 23.85], [9.526, 8.756, 18.527], [0.775, 4.166, 23.428], [2.353, 2.14, 19.941], [6.023, 2.877, 23.793], [8.999, 9.311, 16.187], [0.775, 0.383, 22.033], [0.776, 5.632, 22.034], [2.523, 2.877, 23.798], [9.526, 6.751, 22.321], [4.266, 8.162, 21.838], [7.585, 9.801, 19.702], [4.273, 5.636, 22.033], [9.77, 4.212, 20.203], [9.507, 3.475, 14.614], [5.768, 5.62, 12.178], [6.414, 3.714, 12.926], [5.757, 3.843, 14.746], [9.551, 5.611, 14.317], [3.096, 2.586, 17.475], [9.262, 5.217, 16.385], [2.918, 5.199, 15.909], [7.436, 0.748, 17.496], [0.134, 1.396, 17.404], [7.759, 8.914, 14.684], [4.13, 0.624, 18.558], [7.932, 5.247, 13.036], [1.432, 3.084, 15.549], [4.641, 8.441, 13.713], [8.408, 7.086, 15.124], [10.254, 3.374, 16.716], [8.01, 6.666, 17.998], [5.883, 6.228, 16.489], [0.739, 2.929, 13.749], [0.554, 5.028, 13.002], [5.101, 7.751, 16.705], [2.212, 6.742, 16.234], [4.227, 7.81, 11.896], [3.148, 5.51, 12.162]]}, "structure_after_r2SCAN": {"cell_angstrom": [10.5, 10.5, 29.0], "elements": "O O O O Si O O Si Si Si O O Si O O O O Si Si O O O O O Si Si O Si O O O O O Si Si Si O Si Si Si Si O O O O O O Si O O O O O O O O O O Si Si Si O O Si O O Si O O O Si O O O Hf O O Hf O O O Hf O O Hf O Hf Hf O O O O Hf Hf Hf O O O Hf Hf O O O O O O O Hf Hf Hf Hf O O Hf Hf O O O O Hf O O Hf Hf O Hf O Hf O O O Hf O O O O O O Hf O O O O O O Sn O Sn O O O O O Sn O O O Sn O Sn O O Sn O Ti Ti O O", "tags": "010010111110011101101110100110101000000001110010011010100001000001101110212112121222212221121112211222222211111112221111121121121212121222221211111111111111111111111111", "positions_angstrom": [[6.782, 2.084, 7.385], [8.972, 8.895, 10.425], [2.41, 1.189, 8.182], [6.141, 0.869, 5.145], [1.844, 4.777, 11.862], [6.708, 7.78, 6.414], [3.72, 10.151, 13.436], [0.811, 0.539, 12.139], [10.396, 5.01, 9.664], [7.376, 6.671, 12.274], [7.854, 2.729, 11.903], [4.824, 8.987, 5.266], [7.979, 6.825, 6.832], [3.84, 2.005, 14.598], [4.612, 6.088, 9.86], [1.355, 4.984, 10.351], [10.348, 5.186, 8.067], [2.538, 0.396, 9.595], [8.604, 7.439, 9.775], [9.706, 1.882, 7.788], [1.397, 0.762, 10.682], [8.988, 7.443, 12.529], [9.738, 6.375, 10.182], [5.014, 4.557, 7.582], [3.016, 0.648, 14.487], [10.426, 5.354, 6.452], [1.465, 5.712, 6.0], [9.151, 2.394, 11.078], [2.248, 9.352, 9.158], [2.702, 5.34, 8.278], [9.657, 3.677, 10.234], [10.083, 3.88, 5.895], [2.128, 3.238, 12.238], [9.359, 0.531, 8.622], [7.016, 2.098, 5.772], [4.957, 0.007, 5.874], [5.346, 5.989, 5.324], [6.513, 0.741, 8.242], [1.21, 9.049, 7.906], [5.143, 7.518, 5.933], [9.977, 2.309, 6.241], [7.306, 6.932, 10.631], [8.312, 9.942, 12.967], [10.23, 1.822, 12.258], [9.336, 6.486, 5.956], [7.905, 10.429, 8.261], [3.851, 0.865, 10.362], [2.366, 6.455, 7.151], [0.948, 1.643, 5.906], [5.188, 2.664, 11.883], [6.121, 1.426, 9.658], [7.331, 5.355, 7.021], [0.249, 9.543, 12.263], [8.602, 1.874, 5.432], [4.151, 3.455, 9.665], [1.222, 7.476, 7.696], [6.362, 3.542, 5.372], [3.753, 7.246, 6.797], [2.174, 0.802, 6.586], [4.476, 6.323, 11.45], [5.979, 4.816, 6.302], [10.334, 9.829, 8.181], [5.356, 10.391, 7.471], [4.13, 4.898, 8.899], [1.809, 9.721, 6.558], [1.579, 0.931, 13.552], [4.85, 2.154, 10.408], [3.577, 0.885, 5.766], [9.204, 1.079, 10.14], [6.624, 7.808, 13.223], [9.237, 8.982, 12.035], [8.545, 7.534, 8.152], [7.956, 5.736, 21.897], [9.402, 1.503, 19.819], [2.704, 6.855, 22.194], [2.587, 0.099, 15.944], [1.074, 4.221, 18.019], [9.706, 1.604, 22.195], [5.915, 8.712, 17.997], [7.954, 8.262, 21.705], [8.59, 3.286, 17.595], [4.454, 4.272, 23.294], [4.446, 3.015, 21.711], [6.204, 8.228, 23.657], [2.704, 1.607, 22.195], [5.481, 3.719, 17.372], [6.206, 6.854, 22.189], [4.453, 9.521, 23.292], [2.707, 5.421, 23.724], [0.702, 6.872, 15.159], [5.913, 9.181, 15.224], [0.951, 8.262, 21.708], [7.955, 7.909, 19.553], [2.287, 0.908, 17.787], [4.472, 2.819, 19.064], [6.207, 5.42, 23.717], [0.952, 3.013, 21.713], [3.693, 7.798, 15.182], [6.182, 0.164, 18.585], [6.205, 1.604, 22.194], [9.705, 2.977, 23.665], [2.702, 8.229, 23.663], [6.204, 0.168, 23.72], [2.705, 0.17, 23.721], [4.454, 0.49, 21.902], [7.954, 3.012, 21.71], [3.579, 4.643, 19.495], [4.136, 3.56, 15.812], [8.353, 3.29, 19.684], [1.434, 4.04, 19.863], [4.324, 6.463, 19.437], [1.133, 7.263, 17.63], [3.781, 7.084, 17.641], [0.954, 9.517, 23.292], [7.955, 9.517, 23.29], [9.705, 0.167, 23.722], [6.986, 4.682, 19.149], [1.638, 9.951, 18.979], [6.169, 7.012, 20.087], [9.231, 0.345, 18.134], [9.754, 7.148, 20.149], [7.955, 0.487, 21.903], [9.733, 7.5, 16.768], [7.293, 4.927, 17.254], [9.704, 8.226, 23.66], [0.953, 8.198, 19.487], [2.558, 7.022, 20.095], [7.956, 4.27, 23.29], [6.214, 1.881, 19.874], [9.704, 5.42, 23.719], [9.748, 8.877, 18.421], [0.955, 4.269, 23.297], [2.492, 2.248, 19.807], [6.203, 2.98, 23.662], [9.101, 9.429, 16.112], [0.955, 0.486, 21.902], [0.957, 5.734, 21.904], [2.703, 2.979, 23.667], [9.706, 6.853, 22.19], [4.446, 8.264, 21.708], [7.742, 9.878, 19.524], [4.454, 5.738, 21.902], [9.931, 4.282, 20.075], [9.607, 3.546, 14.546], [5.823, 5.659, 12.152], [6.488, 3.758, 12.887], [5.934, 3.873, 14.724], [9.646, 5.686, 14.248], [3.256, 2.677, 17.373], [9.427, 5.31, 16.304], [3.048, 5.252, 15.714], [7.478, 0.819, 17.333], [0.267, 1.462, 17.316], [7.829, 8.994, 14.649], [4.267, 0.737, 18.478], [8.002, 5.294, 13.002], [1.542, 3.131, 15.479], [4.734, 8.53, 13.625], [8.548, 7.19, 15.055], [10.391, 3.445, 16.653], [8.166, 6.795, 17.867], [6.064, 6.345, 16.34], [0.826, 2.985, 13.7], [0.616, 5.084, 12.93], [5.2, 7.824, 16.593], [2.335, 6.786, 16.108], [4.338, 7.873, 11.817], [3.189, 5.61, 12.102]]}, "run_times": ["melt and quench of 2 cells with the learned potential PET-MAD, 64 runs (168 atoms): 2,033 to 5,583 s each on 4 vCPUs (AMD EPYC, Intel Xeon).", "r²SCAN relaxation, 127 runs (168 atoms): 109 to 1,089 s each on 16 vCPUs (AMD EPYC, Intel Xeon).", "HSE06 single point, 3 runs (168 atoms): 490 to 1,494 s each on 16 vCPUs (AMD EPYC, Intel Xeon)."]}